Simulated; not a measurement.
{"material": "P6₃/mmc Cr₂AlC(0001) on Cmcm TiSi₂(010)", "family": "joints between two conductors", "design": {"substrate": "TiSi2 Cmcm", "film": "Cr2AlC", "fit": 1}, "method": "One abrupt interface between two stoichiometric slabs in vacuum, at 0 K, with the film strained to the substrate. Each crystal was relaxed beforehand in r²SCAN+rVV10 in VASP. The learned potential PET-MAD ranked its faces and endings, and with D3 chose the arrangement, and but for a ferromagnet set the film's thinning and inner displacements and each slab's far face, which DFT holds as they are. r²SCAN+rVV10 in our DFT code (PAW, 480 eV, dipole correction) relaxed up to 6 Å on each side of the interface, and the same atoms of each slab alone, for up to three pairs of endings. The values are those of the pair with the highest work of separation less what its two cuts cost in the potential.", "check_against_measurements": {"summary": "The works were compared with published values for 30 pairs. The 6 pairs of solid elements, whose values rest on estimated surface energies, were 0.27 J/m² off (root mean square), but the 24 of a metal on a carbide, nitride or boride, mostly measured as liquid drops and then raised by 28% (the median by which the solid metals' calculated surface energies exceed their liquids' measured surface tensions), were 1.3 J/m² too high on average, and their differences hardly beat predicting none (1.15 against 1.26 J/m²). The work functions of 41 faces, nearly all of elements, were 0.31 eV off, and 0.11 eV too low on average. Works between other compounds, and the distance, are unchecked. About a fifth of the library was added after this comparison: most of its magnets, ordered alloys and semimetals, every crystal of over 24 atoms, and those with Pr, Nd or a noble gas.", "properties": {"work of separation": {"bar": "missed, with an error in a change of 1.18 J/m², against a bar of 0.45 and 1.44 for predicting no change", "least_change_taken_as_resolved": "1.45 J/m²"}, "contact potential": {"bar": "missed, with an error in a change of 0.41 eV, against a bar of 0.30 and 0.82 for predicting no change", "least_change_taken_as_resolved": "0.45 eV"}}}, "known_limit": "Where a line on other endings gives only their values, their warnings weren't printed. Such an ending may have a field, charge in its bands, next to no gap or rearranged atoms, as about half of those in a test of junctions did.", "warnings": ["Nothing tests whether the two crystals would react, or whether this interface could be grown. Other faces, endings or oxygen contents can give very different values."], "substrate": {"formula": "TiSi2", "space_group": "Cmcm", "lattice_lengths_A": [3.522, 13.501, 3.563], "face": "(010)", "cells_in_the_ending": 1, "outer_planes_before_relaxing": "Si₂, Ti at 2.0 Å, Si at 2.6 Å", "bare_work_function_eV": 5.28}, "film": {"formula": "Cr2AlC", "space_group": "P6_3/mmc", "lattice_lengths_A": [2.824, 2.824, 12.603], "face": "(0001)", "cells_in_the_ending": 1, "outer_planes_before_relaxing": "Cr, C at 1.1 Å, Cr at 2.1 Å", "bare_work_function_eV": 4.71}, "fit": "9 cells of Cr₂AlC(0001) on 5 of TiSi₂(010), with [1-100] along [10-1], in 62.8 Å² and 132 atoms; the film is strained by +2.5% and −1.5% in the plane and −0.5% along its normal", "values": {"work_of_separation_J_per_m2": 5.21, "shortest_distance_across_A": 2.39, "contact_potential_eV": -0.58}, "standard_errors": {"work_of_separation_J_per_m2": 0.1, "contact_potential_eV": 0.52, "shortest_distance_across_A": 0.04}, "definitions": {"work_of_separation_J_per_m2": "The energy to part the interface into two relaxed slabs, with the film still strained.", "shortest_distance_across_A": "The shortest distance between an atom of the substrate and one of the film.", "contact_potential_eV": "The film's work function less the substrate's, on the bare faces that join.", "standard_errors": "Rough allowances for tied endings, a field in a slab or charge in r²SCAN's bands. They aren't statistical, and leave out the method's own error."}, "search": ["the learned potential PET-MAD, with D3's dispersion, relaxed 48 placings of 6 pairs of endings, and has a work of separation of 5.10 J/m² for this one", "TiSi₂ ends, before relaxing and in one cell of its face, in Si₂, Ti at 2.0 Å, Si at 2.6 Å", "Cr₂AlC ends, before relaxing and in one cell of its face, in Cr, C at 1.1 Å, Cr at 2.1 Å"], "other_endings": ["in the same DFT with TiSi₂ ending in Si, Ti at 0.6 Å, Si₂ at 2.6 Å, which ranks 0.09 J/m² behind: contact potential +0.47 eV and work of separation 5.02 J/m²", "in the same DFT with TiSi₂ ending in Ti, Si at 0.6 Å, Si at 2.2 Å, Ti at 2.8 Å, which ranks 0.63 J/m² behind: contact potential +0.81 eV and work of separation 4.60 J/m²", "another pair of endings ties with the first, in this ranking or in the potential's alone, so its values could have come first"], "bonding": "shortest distance across 2.39 Å (Cr–Si, the film's atom first); contacts within 1.17 times their covalent radii and 0.7 Å of both atoms' shortest: Cr–Si 44.6 per nm² at 2.39–2.85 Å", "structure": {"cell_A": [[3.522, 3.563, 0.0], [-10.567, 7.127, 0.0], [0.0, 0.0, 38.4]], "symbols": "Ti Si Si Ti Si Si Ti Si Si Ti Si Si Ti Si Si Ti Si Si Ti Si Si Ti Si Si Ti Si Si Ti Si Si Ti Si Si Ti Si Si Ti Si Si Ti Si Si Ti Si Si Ti Si Si Ti Si Si Ti Si Si Ti Si Si Ti Si Si Al Cr C Cr Al Cr C Cr Al Cr C Cr Al Cr C Cr Al Cr C Cr Al Cr C Cr Al Cr C Cr Al Cr C Cr Al Cr C Cr Al Cr C Cr Al Cr C Cr Al Cr C Cr Al Cr C Cr Al Cr C Cr Al Cr C Cr Al Cr C Cr Al Cr C Cr Al Cr C Cr", "substrate_atoms": 60, "positions_from_the_learned_potential_A": [[-7.05, 8.02, 7.26], [-8.81, 6.24, 7.44], [-5.28, 8.02, 9.17], [-7.04, 9.8, 9.84], [-7.04, 8.02, 11.79], [-8.81, 6.24, 11.8], [-5.28, 8.02, 13.78], [-7.04, 9.8, 14.33], [-3.51, 8.02, 15.94], [-8.79, 6.22, 16.52], [-5.37, 8.09, 18.58], [-7.05, 9.81, 18.42], [-3.53, 4.45, 7.26], [-1.76, 6.24, 7.44], [-1.76, 4.45, 9.17], [-3.52, 6.23, 9.84], [-3.52, 4.45, 11.79], [-1.76, 6.24, 11.8], [-1.76, 4.45, 13.78], [-3.53, 6.23, 14.37], [-0.0, 4.46, 15.94], [-1.76, 6.23, 16.52], [-1.78, 4.47, 18.54], [-3.5, 6.21, 18.55], [-3.53, 8.02, 7.26], [-5.29, 6.24, 7.44], [-5.28, 4.45, 9.17], [-7.04, 6.23, 9.84], [-3.52, 8.02, 11.79], [-5.28, 6.24, 11.8], [-5.28, 4.45, 13.78], [-7.04, 6.23, 14.35], [-3.52, 4.45, 15.94], [-5.28, 6.25, 16.63], [-5.25, 4.44, 18.51], [-7.09, 6.3, 18.56], [-0.0, 0.89, 7.26], [1.76, 2.67, 7.44], [-8.81, 8.02, 9.17], [0.0, 2.67, 9.84], [-0.0, 0.89, 11.79], [1.76, 2.67, 11.8], [-8.81, 8.02, 13.78], [-0.01, 2.68, 14.36], [-7.05, 8.02, 15.91], [1.76, 2.68, 16.51], [-8.79, 8.01, 18.4], [0.06, 2.59, 18.58], [-0.0, 4.45, 7.26], [-1.76, 2.67, 7.44], [1.76, 4.45, 9.17], [-3.52, 2.67, 9.84], [0.0, 4.45, 11.79], [-1.76, 2.67, 11.8], [1.76, 4.45, 13.78], [-3.52, 2.67, 14.36], [0.01, 0.88, 15.91], [-1.75, 2.66, 16.63], [1.82, 4.42, 18.55], [-3.55, 2.71, 18.52], [-5.84, 8.04, 31.14], [-7.41, 8.44, 28.97], [-7.03, 6.85, 27.92], [-5.86, 8.03, 26.85], [-7.45, 8.43, 24.74], [-5.89, 8.05, 22.64], [-7.01, 6.86, 21.62], [-7.34, 8.38, 20.36], [2.77, 2.9, 31.14], [1.2, 3.29, 28.97], [1.58, 1.71, 27.92], [2.75, 2.89, 26.85], [1.18, 3.27, 24.75], [2.77, 2.87, 22.58], [1.6, 1.7, 21.51], [1.16, 3.33, 20.59], [-8.58, 7.25, 31.14], [0.42, 0.52, 28.97], [-6.24, 9.62, 27.92], [-8.6, 7.24, 26.85], [0.39, 0.5, 24.74], [-8.63, 7.27, 22.58], [-6.26, 9.65, 21.51], [0.34, 0.6, 20.35], [0.81, 4.88, 31.14], [-0.76, 5.27, 28.97], [-0.37, 3.69, 27.92], [0.79, 4.87, 26.85], [-0.79, 5.26, 24.76], [0.8, 4.89, 22.67], [-0.39, 3.69, 21.65], [-0.76, 5.27, 20.59], [0.03, 2.11, 31.14], [-1.54, 2.5, 28.97], [-1.16, 0.91, 27.92], [0.01, 2.1, 26.85], [-1.56, 2.49, 24.76], [0.02, 2.08, 22.64], [-1.15, 0.94, 21.62], [-1.55, 2.53, 20.54], [-4.67, 3.29, 31.14], [-2.71, 7.25, 28.97], [-2.33, 5.67, 27.92], [-4.69, 3.28, 26.85], [-2.74, 7.24, 24.76], [-4.68, 3.3, 22.66], [-2.34, 5.66, 21.6], [-2.72, 7.26, 20.59], [-1.93, 4.09, 31.14], [-3.5, 4.48, 28.97], [-3.11, 2.89, 27.92], [-1.95, 4.08, 26.85], [-3.53, 4.47, 24.77], [-1.98, 4.08, 22.66], [-3.12, 2.92, 21.62], [-3.51, 4.48, 20.35], [-6.62, 5.27, 31.14], [-8.19, 5.67, 28.97], [-4.29, 7.64, 27.92], [-6.64, 5.26, 26.85], [-8.23, 5.67, 24.75], [-6.63, 5.28, 22.67], [-4.28, 7.64, 21.66], [-8.16, 5.63, 20.59], [-3.88, 6.07, 31.14], [-5.45, 6.46, 28.97], [-5.07, 4.87, 27.92], [-3.9, 6.06, 26.85], [-5.48, 6.46, 24.76], [-3.9, 6.02, 22.66], [-5.05, 4.87, 21.62], [-5.43, 6.45, 20.54]], "relaxed_positions_A": [[-7.05, 8.02, 7.26], [-8.81, 6.24, 7.44], [-5.28, 8.02, 9.17], [-7.04, 9.8, 9.84], [-7.04, 8.02, 11.79], [-8.81, 6.24, 11.8], [-5.28, 8.02, 13.78], [-7.04, 9.8, 14.32], [-3.51, 8.01, 15.96], [-8.8, 6.23, 16.49], [-5.38, 8.1, 18.6], [-7.06, 9.83, 18.42], [-3.53, 4.45, 7.26], [-1.76, 6.24, 7.44], [-1.76, 4.45, 9.17], [-3.52, 6.23, 9.84], [-3.52, 4.45, 11.79], [-1.76, 6.24, 11.8], [-1.76, 4.45, 13.78], [-3.53, 6.24, 14.36], [-0.01, 4.46, 15.96], [-1.76, 6.24, 16.5], [-1.78, 4.47, 18.56], [-3.51, 6.22, 18.56], [-3.53, 8.02, 7.26], [-5.29, 6.24, 7.44], [-5.28, 4.45, 9.17], [-7.04, 6.23, 9.84], [-3.52, 8.02, 11.79], [-5.28, 6.24, 11.8], [-5.28, 4.45, 13.78], [-7.04, 6.23, 14.35], [-3.53, 4.45, 15.94], [-5.29, 6.24, 16.63], [-5.26, 4.43, 18.53], [-7.09, 6.25, 18.57], [-0.0, 0.89, 7.26], [1.76, 2.67, 7.44], [-8.81, 8.02, 9.17], [0.0, 2.67, 9.84], [0.0, 0.89, 11.79], [1.76, 2.67, 11.8], [-8.81, 8.02, 13.78], [-0.01, 2.68, 14.35], [-7.05, 8.03, 15.92], [1.75, 2.68, 16.49], [-8.77, 8.0, 18.41], [0.09, 2.58, 18.6], [-0.0, 4.45, 7.26], [-1.76, 2.67, 7.44], [1.76, 4.45, 9.17], [-3.52, 2.67, 9.84], [0.0, 4.45, 11.79], [-1.76, 2.67, 11.8], [1.76, 4.45, 13.78], [-3.52, 2.67, 14.36], [0.0, 0.88, 15.92], [-1.76, 2.66, 16.63], [1.78, 4.41, 18.57], [-3.55, 2.7, 18.53], [-5.84, 8.06, 31.11], [-7.41, 8.45, 28.95], [-7.02, 6.86, 27.89], [-5.86, 8.05, 26.82], [-7.46, 8.43, 24.73], [-5.89, 8.05, 22.65], [-7.0, 6.86, 21.61], [-7.35, 8.4, 20.38], [2.77, 2.91, 31.11], [1.2, 3.3, 28.95], [1.59, 1.72, 27.89], [2.75, 2.9, 26.82], [1.18, 3.28, 24.74], [2.78, 2.88, 22.59], [1.6, 1.72, 21.52], [1.16, 3.33, 20.61], [-8.58, 7.26, 31.11], [0.42, 0.53, 28.95], [-6.24, 9.64, 27.89], [-8.6, 7.25, 26.82], [0.38, 0.5, 24.73], [-8.62, 7.28, 22.59], [-6.24, 9.65, 21.52], [0.36, 0.6, 20.37], [0.82, 4.89, 31.11], [-0.76, 5.28, 28.95], [-0.37, 3.7, 27.89], [0.8, 4.88, 26.82], [-0.79, 5.27, 24.75], [0.8, 4.89, 22.68], [-0.39, 3.69, 21.65], [-0.76, 5.26, 20.61], [0.03, 2.12, 31.11], [-1.54, 2.51, 28.95], [-1.15, 0.92, 27.89], [0.01, 2.11, 26.82], [-1.56, 2.5, 24.74], [0.02, 2.08, 22.65], [-1.16, 0.94, 21.61], [-1.55, 2.52, 20.51], [-4.66, 3.3, 31.11], [-2.71, 7.26, 28.95], [-2.33, 5.68, 27.89], [-4.68, 3.29, 26.82], [-2.74, 7.24, 24.75], [-4.67, 3.3, 22.65], [-2.33, 5.67, 21.59], [-2.73, 7.26, 20.61], [-1.92, 4.1, 31.11], [-3.5, 4.49, 28.95], [-3.11, 2.9, 27.89], [-1.94, 4.09, 26.82], [-3.54, 4.46, 24.75], [-1.98, 4.08, 22.67], [-3.11, 2.91, 21.61], [-3.51, 4.48, 20.37], [-6.62, 5.28, 31.11], [-8.19, 5.68, 28.95], [-4.28, 7.66, 27.89], [-6.64, 5.27, 26.82], [-8.23, 5.68, 24.74], [-6.63, 5.28, 22.68], [-4.29, 7.63, 21.66], [-8.17, 5.63, 20.61], [-3.88, 6.08, 31.11], [-5.45, 6.47, 28.95], [-5.07, 4.88, 27.89], [-3.9, 6.07, 26.82], [-5.48, 6.46, 24.74], [-3.9, 6.03, 22.67], [-5.06, 4.89, 21.61], [-5.45, 6.46, 20.51]], "largest_force_eV_per_A": 0.038}, "run_times": ["structure search with the learned potential PET-MAD and D3 (132 atoms): 179 s on 16 vCPUs (AMD EPYC).", "r²SCAN+rVV10 relaxation of a slab in our DFT code, 7 runs (60 to 132 atoms): 62 to 281 s each on 16 vCPUs (AMD EPYC, Intel Xeon).", "r²SCAN+rVV10 single point of a slab in our DFT code, 7 runs (60 to 132 atoms): 53 to 803 s each on 16 vCPUs (AMD EPYC, Intel Xeon)."]}